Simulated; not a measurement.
{"subject": "a clean grain boundary", "material": "Ru (hcp)", "boundary": "(41-51) twin boundary", "method": "Plane-wave PAW DFT in our DFT code, at 0 K, without vibrations or spin–orbit coupling. The cell is a periodic bicrystal of 100 atoms, with two equivalent boundaries about 13 Å apart. r²SCAN relaxed its atoms (to 0.01 eV/Å, from a shaken start in place of the program's test for saddles) and its third vector, with the other two held at r²SCAN's bulk lattice. The boundary's energy is the bicrystal's excess over the perfect crystal, on the same k-points in the plane. The work of separation is the energy to part one boundary into two faces in the same repeat, so it has no plastic work and no larger reconstruction. The faces are as the cut leaves them, and may keep part of the boundary. r²SCAN relaxed the faces on a coarser mesh, and their energy is on the bicrystal's. The values in PBEsol and RPBE are single points on r²SCAN's structures, scaled evenly to each method's own bulk volume. The bicrystal's mesh has 60 k-points, a Gaussian smearing of 0.15 eV is extrapolated to none, and the smooth cutoff's middle is 450 eV in r²SCAN, 450 eV in PBEsol and 450 eV in RPBE. The search for lower electronic states was on for these energies.", "search": "Potentials only proposed the structures. 1,691 trials, many with annealing, varied the grains' slide and the boundary's number of atoms, in repeats of up to 2 coincidence cells. Most ran on the learned potential NEP89, and the learned potential PET-MAD ranked the best. The first two searches, which were independent, ended on the same energy. r²SCAN relaxed 4 candidates, and this is the lowest that ended soundly, or the simplest within 0.003 J/m² plus 0.7% of it. The cut is the weakest that the potential found among 91 flat and wavy ones, with the two weakest compared in r²SCAN.", "lab_check": "This sort missed its lab check, of clean boundaries in metals. The median of three of our higher-energy boundaries stood for a polycrystal. The energies were measured hot, and ours are at 0 K. Works of separation are unchecked.", "our_tests": "These are of samples from all our crystals. Of 62 boundaries searched again, about three times as long and from other seeds, 4 fell by 3 to 5% in energy and no other by over 1%. In 30, grains 1.7 times as thick changed the energy by 1.3% on average (at most 6.5%), and the excess volume by 0.03 Å (10% of its mean). Relaxing 13 again, with no symmetry and the program's own tolerances and test for saddles, left 12 within 0.5%, while one grain of the other transformed. On six, VASP's r²SCAN was within 3% of our DFT code's in the work of separation, and in the energy within 4%, or 0.003 J/m² for a twin of 0.02.", "geometry": {"relation": "The upper grain is the lower one turned by 180° about the boundary's normal.", "disorientation_deg": 26, "lower_grain's_directions": {"x": "[-12-1-3]"}, "r²SCAN_lattice_constants_A": [2.704, 2.704, 4.262], "in_series": ["twins by 180° about the boundary's normal"]}, "boundary_energy_J_m2": {"r²SCAN": 2.239, "PBEsol": 2.386, "RPBE": 2.042}, "work_of_separation_J_m2": {"r²SCAN": 4.65, "PBEsol": 5.0, "RPBE": 3.87}, "agreement": "The methods agree on the sign of the boundary's energy, and span 15% of r²SCAN's value. The methods agree on the sign of the work of separation, and span 24% of r²SCAN's value.", "r²SCAN_form": {"about": "A bond joins atoms within 3.24 Å. An atom is disturbed if its nearest shells, of twelve or more atoms, lie, as a root mean square, over a tenth of the shortest bond from their places in either grain. A hole's radius is the distance from its middle to the nearest nucleus. Counts are for one boundary.", "excess_volume_A3_per_A2": 0.33, "repeat_in_coincidence_cells": 1, "repeat's_area_A2": 53.2, "the_boundary's_plane_is": "no mirror or glide plane", "disturbed_atoms_per_nm2": 33.8, "net_bonds_missing_per_nm2": 18.8, "bonds_cut_in_separation_per_nm2": 39.5, "shortest_distances_A": {"bicrystal": {"Ru–Ru": 2.31}, "bulk": {"Ru–Ru": 2.64}}, "roomiest_hole's_radius_A": {"bicrystal": 2.21, "bulk": 1.89}}, "r²SCAN_sites": {"about": "The 12 most disturbed of the boundary's unlike sites, and then the bulk's.", "columns": ["element", "height_over_the_boundary_A", "in_each_repeat", "bonds", "shortest_bond_A", "mean_bond_A", "voronoi_volume_A3", "bader_charge_e"], "rows": [["Ru", 0.64, 1, 11, 2.62, 2.77, 16.2, 0.02], ["Ru", 0.59, 1, 10, 2.39, 2.61, 13.6, -0.01], ["Ru", 0.15, 1, 10, 2.52, 2.6, 13.7, -0.03], ["Ru", -1.11, 1, 11, 2.59, 2.71, 15.5, 0.0], ["Ru", -0.53, 1, 10, 2.47, 2.63, 14.4, 0.0], ["Ru", 1.31, 1, 10, 2.31, 2.62, 13.7, -0.01], ["Ru", -0.96, 1, 10, 2.31, 2.61, 13.5, -0.01], ["Ru", 1.42, 1, 10, 2.47, 2.63, 14.5, -0.02], ["Ru", 0.02, 1, 14, 2.69, 2.89, 16.0, -0.02], ["Ru", -1.65, 1, 11, 2.57, 2.71, 15.0, -0.01], ["Ru", 1.62, 1, 11, 2.54, 2.68, 14.3, -0.02], ["Ru", -2.03, 1, 11, 2.56, 2.67, 14.1, -0.02], ["Ru", "bulk", null, 12, 2.64, 2.67, 13.5, 0.0]]}, "r²SCAN_other_forms": [{"repeat_in_coincidence_cells": 1, "boundary_energy_J_m2": 2.276, "excess_volume_A3_per_A2": 0.33}, {"repeat_in_coincidence_cells": 1, "boundary_energy_J_m2": 2.281, "excess_volume_A3_per_A2": 0.3}], "r²SCAN_structure": {"about": "The relaxed bicrystal, in Cartesian Å. One boundary lies at z = 13.02, and the other at about 0.", "cell": [[5.048, 0.0, 0.0], [1.471, 10.539, 0.0], [0.0, 0.0, 26.034]], "atoms": ["Ru 2.96 10.15 0.02", "Ru 1.48 7.91 0.15", "Ru 5.23 2.11 0.59", "Ru 1.52 4.38 0.64", "Ru 2.65 1.98 1.31", "Ru 3.14 6.50 1.42", "Ru 4.15 4.17 1.62", "Ru 4.64 8.84 1.78", "Ru 5.67 6.40 2.10", "Ru 4.53 0.47 2.36", "Ru 2.08 8.66 2.60", "Ru 0.93 2.77 2.98", "Ru 2.03 0.31 3.13", "Ru 2.36 4.92 3.43", "Ru 3.48 2.56 3.68", "Ru 3.85 7.18 3.85", "Ru 4.90 4.79 4.17", "Ru 5.29 9.38 4.39", "Ru 1.31 7.01 4.60", "Ru 0.21 1.07 4.90", "Ru 2.76 9.21 5.16", "Ru 1.66 3.31 5.46", "Ru 2.73 0.90 5.65", "Ru 3.11 5.54 5.92", "Ru 4.19 3.14 6.21", "Ru 4.56 7.75 6.41", "Ru 5.63 5.36 6.70", "Ru 6.01 9.99 6.93", "Ru 2.04 7.58 7.17", "Ru 0.94 1.69 7.45", "Ru 3.49 9.82 7.69", "Ru 2.39 3.91 8.01", "Ru 3.46 1.51 8.20", "Ru 3.84 6.11 8.46", "Ru 4.92 3.72 8.78", "Ru 5.27 8.33 8.94", "Ru 1.31 5.97 9.23", "Ru 0.22 0.05 9.46", "Ru 2.73 8.16 9.65", "Ru 1.66 2.25 10.01", "Ru 4.21 10.44 10.22", "Ru 3.09 4.50 10.53", "Ru 4.18 2.08 10.77", "Ru 4.54 6.69 10.99", "Ru 6.00 8.99 11.31", "Ru 5.63 4.36 11.36", "Ru 1.94 6.58 11.90", "Ru 3.49 8.76 12.05", "Ru 1.02 0.61 12.09", "Ru 2.46 2.84 12.49", "Ru 3.56 0.38 13.04", "Ru 5.04 2.63 13.17", "Ru 1.29 8.43 13.60", "Ru 5.00 6.16 13.65", "Ru 3.87 8.56 14.32", "Ru 3.38 4.04 14.44", "Ru 2.37 6.36 14.64", "Ru 1.88 1.70 14.80", "Ru 0.85 4.14 15.12", "Ru 1.99 10.07 15.37", "Ru 4.44 1.88 15.61", "Ru 5.59 7.77 15.99", "Ru 4.48 10.23 16.15", "Ru 4.16 5.61 16.44", "Ru 3.04 7.97 16.70", "Ru 2.67 3.36 16.87", "Ru 1.62 5.75 17.19", "Ru 1.23 1.16 17.40", "Ru 5.21 3.53 17.62", "Ru 6.31 9.47 17.91", "Ru 3.76 1.33 18.18", "Ru 4.86 7.22 18.47", "Ru 3.79 9.64 18.67", "Ru 3.41 5.00 18.94", "Ru 2.33 7.40 19.23", "Ru 1.96 2.78 19.43", "Ru 0.88 5.18 19.72", "Ru 0.51 0.55 19.95", "Ru 4.48 2.96 20.19", "Ru 5.58 8.85 20.46", "Ru 3.03 0.72 20.71", "Ru 4.13 6.62 21.03", "Ru 3.05 9.03 21.22", "Ru 2.68 4.43 21.48", "Ru 1.60 6.81 21.79", "Ru 1.25 2.21 21.96", "Ru 5.21 4.57 22.25", "Ru 6.30 10.49 22.47", "Ru 3.78 2.38 22.66", "Ru 4.86 8.29 23.03", "Ru 2.31 0.10 23.24", "Ru 3.43 6.04 23.55", "Ru 2.33 8.46 23.79", "Ru 1.98 3.85 24.00", "Ru 0.52 1.55 24.33", "Ru 0.89 6.18 24.38", "Ru 4.58 3.95 24.92", "Ru 3.03 1.78 25.07", "Ru 5.50 9.93 25.10", "Ru 4.06 7.70 25.50"]}, "notes_on_the_results": {"doubts": ["In r²SCAN and RPBE the cleaved cell is spin-polarised."]}, "run_times": ["search for the boundary's low forms, on the learned potential NEP89 (in LAMMPS) and the learned potential PET-MAD, 2 runs: 1,100 to 1,284 s each on 16 vCPUs (AMD EPYC).", "r²SCAN relaxation of the bulk, in our DFT code (2 atoms): 21 s on 16 vCPUs (AMD EPYC).", "r²SCAN relaxation of one form of the boundary, with single points of it and of the perfect crystal, in our DFT code, 3 runs (94 to 100 atoms): 575 to 856 s each on 16 vCPUs (AMD EPYC).", "r²SCAN relaxation of one form of the boundary, with single points of it and of the perfect crystal, in our DFT code (186 atoms): 1,810 s on 32 vCPUs (AMD EPYC).", "r²SCAN single points of the bicrystal and the perfect crystal, in our DFT code (100 atoms): 957 s on 32 vCPUs (AMD EPYC).", "search for the weakest cut, on the learned potential PET-MAD (100 atoms): 184 s on 16 vCPUs (AMD EPYC).", "r²SCAN relaxation and single point of the cleaved cell, in our DFT code, 2 runs (100 atoms): 5,748 to 13,423 s each on 32 vCPUs (AMD EPYC).", "PBEsol relaxation of the bulk, in our DFT code (2 atoms): 17 s on 16 vCPUs (AMD EPYC).", "PBEsol single points of the bicrystal and the perfect crystal, in our DFT code (100 atoms): 839 s on 16 vCPUs (AMD EPYC).", "PBEsol single point of the cleaved cell, in our DFT code (100 atoms): 376 s on 32 vCPUs (AMD EPYC).", "RPBE relaxation of the bulk, in our DFT code (2 atoms): 17 s on 16 vCPUs (AMD EPYC).", "RPBE single points of the bicrystal and the perfect crystal, in our DFT code (100 atoms): 980 s on 16 vCPUs (AMD EPYC).", "RPBE single point of the cleaved cell, in our DFT code (100 atoms): 1,433 s on 32 vCPUs (AMD EPYC).", "r²SCAN single points of the bicrystal and the perfect crystal, in our DFT code, 2 runs (94 to 96 atoms): 1,341 to 2,034 s each on 16 vCPUs (AMD EPYC)."]}